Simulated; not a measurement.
{"formula": "TiFeRuSi", "space_group": "F-43m", "property": "self-trapping of a carrier as a small polaron", "of": {"carrier": "hole"}, "method": {"name": "r²SCAN supercell at one k-point, searched from several distortions in PBEsol, with the carrier's self-interaction avoided by taking its energy from an orbital of the distorted, neutral cell and its forces from a run with a twentieth of it", "program": "VASP 6.6.1, with our DFT code for the permittivities", "known_error": "In 34 cases in oxides and halides, of which only three were free holes, it agreed with measurement on whether a carrier traps itself."}, "notes": ["The remaining notes are on the crystal's structure and ground state.", "r²SCAN puts the magnetic metals Cr, Fe and Co too low in energy beside many of their compounds, so one that has been made can seem unstable, most of all where that element is among its competing phases.", "In an intermetallic compound, boride, carbide or silicide of a transition metal, the gap in r²SCAN can be too wide as well as too narrow."], "values": {"trapping_energy_eV": 0.0}, "structure": {"cell": {"a": 5.821}, "sites": [["Ti", "4a", 0, 0, 0], ["Fe", "4c", 0.25, 0.25, 0.25], ["Ru", "4d", 0.75, 0.75, 0.75], ["Si", "4b", 0.5, 0.5, 0.5]], "relaxed_in": "r²SCAN", "starting_structure": "a calculated one from the Open Quantum Materials Database"}, "ground_state": {"method": "r²SCAN", "program": "our DFT code", "energy_above_hull_meV_per_atom": 39, "magnetic_order": "none"}, "notes_on_the_results": {"notes": ["The supercell has 64 atoms, and its images lie 10.1 Å apart. In that cell, at one mean-value k-point, away from Γ, VASP relaxed three starting distortions with PBEsol, in which none bound the hole, and then the likeliest of them with r²SCAN. In r²SCAN, at that k-point, the undistorted cell's highest filled orbital is 49% on Fe, 30% on Ru and 19% on Ti, counting only what lies within spheres about the atoms.", "No self-trapped hole was found. From the likeliest starting structure it spread too far to count as localised in both functionals, even when the forces that it exerts on the atoms were artificially increased. So the trapping energy is given as 0. A large polaron, wider than the cell, isn't ruled out.", "A starting distortion around a single atom was calculated for Fe, Ru and Ti, and for no other element. A lower state may have been missed, since the starting structures covered not the site of Si. Much of the valence-band top lies on Ru. The ions of Fe are kept low-spin, and the method hasn't been tested on them."]}, "run_times": {"this_property": ["Our DFT code, r²SCAN single point (4 atoms, 6×6×6 k-mesh): 5 s on 4 vCPUs (AMD EPYC).", "Our DFT code, r²SCAN DFPT Γ-point phonons, permittivity and Born charges with their ground state (4 atoms, 9×9×9 k-mesh, further k-points of its own for the field's response): 31 s on 4 vCPUs (AMD EPYC)."]}}